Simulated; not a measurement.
{"material": "amorphous SiO₂/largely crystalline HfO₂ with an oxide layer of Po, at 10.9×10¹⁴ cations/cm²", "family": "thinner and thicker dipole layers between amorphous silica and largely crystalline hafnia", "design": {"dopant": "Po", "codopant": null, "share": 50, "cations": 12}, "added_cations_1e14_per_cm2": {"Po": 10.88}, "method": "Learned potentials made this structure. NEP89 quenched the two films, and PET-MAD relaxed them, and then, with every mass set to 25 u, melted the middle of the stack at 5000 K, held it at 3200 K for 4.5 ps, cooled it to 1400 K in 9 ps and then to 100 K, and relaxed it. r²SCAN at 500 eV (PAW, Γ point, dipole correction) then relaxed it for up to 12 steps, towards 0.12 eV/Å. Atoms tagged 0 stayed where the potentials put them, and those tagged 2 moved as one body. The undoped stacks' and crystalline oxides' values were calculated beforehand in the DFT code, with the same PAW files. A threshold shift is the vacuum step of a blank, which is the same stack with a layer of HfO₂, less this stack's. The blank's layer has as many cations as this one. What HSE06 adds to the blank is taken from a blank with eight. No cell was tested for whether bonds still join the silica to the hafnia.", "check_against_measurements": "At this dose the method failed its check. With La, Al and Y, mean shifts from the blank were 0.37 V off, where predicting no shift gives 0.29, though the three came out in the measured order. From the stack with no layer, which wasn't the check's zero, they were 0.20 V off. The measured values were interpolated or scaled from other doses, and the other elements and quantities are unchecked at this one. No measured shift was compared for Po.", "limits": "There is no silicon channel, gate metal or fixed charge, and the layer was put at the interface by hand. The potentials have no explicit long-range electrostatics. PET-MAD's energies favour large dipoles more than r²SCAN's do, so it probably exaggerates differences between layers. The slab's free faces can set its gap. The melt's height is fixed by an assumed volume for each oxide, which the added thickness mostly repeats.", "note": "This is one small glass. Its step scatters from glass to glass by 0.6 to 1.2 V, depending on the layer, so only the mean of many is a prediction. A state's shares are as the DFT code divides it among the atoms, and another division would give other shares.", "zero_of_the_shifts": "The blank only adds HfO₂ to HfO₂, which should shift nothing, yet its vacuum step lies 0.41 ± 0.05 V from that of the stack with no layer, for an unknown cause. So the zero of these shifts is unsure by about that much, and those from the blank were mostly more negative than the measured ones.", "threshold_shift_of_all_cells_V": {"mean": -0.994, "standard_error": 0.062, "cells": 125, "mean_from_the_stack_with_no_layer": -0.578}, "r2SCAN": {"vacuum_step_hafnia_less_silica_eV": -0.958, "slab_gap_eV": 0.965, "highest_filled_state_shares": {"O": 0.33, "Si": 0.01, "Hf": 0.0, "Po": 0.65}, "lowest_empty_state_shares": {"O": 0.49, "Si": 0.01, "Hf": 0.03, "Po": 0.47}, "threshold_shift_V": -0.127, "largest_force_left_eV_per_angstrom": 0.371, "dopants": {"Po": {"effective_coordination_number": 3.77, "oxygen_bond_angstrom": 2.111, "share_of_its_oxygens_on_Si": 0.42, "share_of_its_oxygens_on_Hf": 0.48}}, "Si_O_Si_bridges": 39, "oxygens_on_one_Si": 18, "O_O_bonds": 1}, "structure_from_the_learned_potentials": {"cell_angstrom": [10.5, 10.5, 31.0], "elements": "O O O Si O O Si O O Si Si Si O O Si Si O Si O Si O Si Si Si O O Si O Si O O O Si Si O O Si O O Si O O Si O O O O O O O O O O Si O Si Si O O Si O O O O O O O O Si O O O O O O O Hf Hf Hf Hf Hf Hf O Hf O Hf O O O O Hf O Hf O O O Hf O O Hf O O O O O O Hf Hf O O O O Hf Hf O O O O O O O O O O Hf O O O O O Hf Hf Hf Hf O Hf O Hf O O O O O Hf O O O O O O Po Po O O O Po O Po O O Po Po O Po O Po O O O Po O Po Po O Po O O O O O", "tags": "100100001000001110111101111100100010100001000010111100110001100001110101211222212111111212221122221122111111212121212111212221212211222212121221111111111111111111111111111111111111", "positions_angstrom": [[10.14, 2.054, 17.104], [1.394, 6.51, 7.379], [8.62, 4.161, 5.122], [0.689, 6.769, 10.989], [8.257, 10.079, 8.661], [5.277, 7.773, 5.594], [3.845, 8.242, 6.161], [9.301, 0.424, 6.56], [4.766, 8.212, 10.176], [4.896, 7.31, 8.872], [1.675, 0.043, 8.747], [8.517, 4.153, 8.25], [9.757, 8.275, 7.293], [2.667, 0.768, 7.71], [7.361, 0.653, 9.612], [9.272, 4.323, 11.243], [8.397, 4.762, 12.541], [6.628, 7.547, 6.447], [4.481, 5.877, 9.505], [2.784, 0.229, 11.793], [4.138, 2.151, 9.904], [7.524, 8.675, 13.306], [4.367, 3.67, 6.164], [5.428, 9.336, 11.085], [8.878, 9.522, 13.04], [0.157, 5.235, 11.292], [3.603, 2.79, 16.484], [0.309, 7.688, 12.233], [2.022, 5.938, 5.997], [6.277, 7.185, 8.014], [8.335, 5.189, 15.311], [3.202, 4.806, 6.03], [3.911, 0.792, 6.7], [8.727, 9.536, 7.211], [6.69, 2.151, 9.26], [3.847, 7.892, 7.765], [7.298, 9.648, 16.086], [3.892, 2.138, 5.742], [4.679, 3.568, 7.754], [0.535, 7.675, 8.1], [0.061, 2.708, 6.29], [7.883, 7.111, 13.598], [7.195, 4.681, 5.792], [7.486, 8.92, 6.38], [1.434, 8.998, 8.343], [0.747, 5.16, 5.28], [6.737, 9.3, 14.585], [3.81, 9.864, 5.919], [0.026, 7.192, 9.57], [6.03, 10.346, 10.018], [1.838, 10.246, 13.01], [8.058, 0.922, 11.051], [7.202, 4.192, 7.33], [10.064, 4.243, 5.941], [6.523, 8.718, 12.055], [3.644, 5.888, 10.906], [5.148, 2.332, 8.682], [7.341, 6.294, 5.731], [0.371, 0.977, 8.546], [7.709, 5.494, 13.846], [2.116, 0.073, 10.324], [2.702, 7.331, 5.407], [9.688, 4.899, 7.393], [8.979, 2.593, 8.366], [5.714, 4.137, 5.314], [2.291, 6.732, 10.748], [3.185, 4.309, 11.058], [8.485, 4.619, 9.827], [9.943, 1.676, 7.415], [4.567, 6.225, 12.184], [5.21, 1.019, 7.696], [2.659, 1.738, 15.589], [10.0, 0.886, 25.878], [3.777, 3.732, 13.57], [9.999, 1.856, 22.168], [1.251, 3.279, 23.862], [3.003, 4.696, 24.344], [1.25, 2.034, 25.45], [8.256, 7.278, 25.453], [10.055, 5.834, 20.008], [6.502, 4.698, 24.343], [8.404, 2.995, 21.788], [8.297, 9.533, 19.889], [8.159, 8.648, 21.733], [3.82, 6.284, 18.273], [8.558, 6.466, 16.948], [6.219, 7.524, 21.297], [8.262, 8.528, 23.871], [6.563, 4.441, 22.226], [1.252, 5.807, 24.063], [10.003, 9.943, 24.356], [1.254, 8.528, 23.87], [0.988, 2.986, 21.73], [7.828, 0.704, 16.051], [10.006, 8.575, 25.833], [3.002, 8.577, 25.826], [8.252, 2.032, 25.448], [3.0, 3.329, 25.818], [8.592, 1.851, 19.988], [6.851, 5.753, 20.631], [10.001, 3.328, 25.824], [4.751, 0.558, 24.06], [0.993, 9.307, 19.903], [10.023, 9.31, 22.214], [2.946, 9.756, 22.253], [1.062, 6.631, 21.185], [4.791, 8.952, 21.697], [2.94, 5.865, 20.335], [4.754, 5.811, 24.055], [8.65, 6.795, 21.162], [6.499, 3.328, 25.814], [7.16, 6.431, 18.692], [3.0, 9.945, 24.352], [9.644, 3.031, 18.76], [3.007, 6.134, 25.872], [9.731, 7.447, 18.588], [8.254, 0.555, 24.064], [9.991, 4.439, 22.267], [4.885, 5.014, 20.378], [2.955, 4.563, 22.032], [3.001, 0.888, 25.874], [6.584, 9.825, 22.29], [1.25, 0.556, 24.065], [4.749, 3.285, 23.86], [6.501, 9.946, 24.352], [9.496, 4.996, 18.005], [6.503, 6.135, 25.871], [2.097, 8.39, 17.425], [8.258, 3.279, 23.862], [8.254, 5.808, 24.06], [0.52, 1.704, 15.46], [4.737, 3.361, 21.577], [4.75, 2.034, 25.444], [4.755, 7.281, 25.45], [10.002, 6.133, 25.876], [10.003, 4.694, 24.348], [3.414, 7.62, 20.953], [1.254, 7.28, 25.454], [3.337, 9.002, 17.052], [6.504, 8.577, 25.824], [6.107, 9.627, 17.171], [4.753, 8.533, 23.868], [6.499, 0.888, 25.872], [1.364, 8.557, 21.707], [8.526, 8.654, 16.506], [8.381, 4.389, 20.217], [2.846, 2.761, 17.931], [0.024, 6.837, 15.939], [7.515, 2.901, 17.884], [5.088, 2.047, 16.461], [9.918, 9.469, 18.632], [4.654, 2.994, 11.724], [3.047, 1.802, 12.219], [2.936, 2.144, 21.299], [6.208, 4.84, 13.865], [7.045, 2.607, 16.009], [4.811, 2.367, 19.651], [0.33, 8.172, 14.344], [9.747, 1.491, 13.913], [2.406, 8.001, 14.646], [3.073, 9.948, 15.073], [4.268, 5.674, 14.236], [1.086, 10.166, 15.565], [9.826, 0.744, 12.048], [4.244, 10.031, 11.946], [2.127, 6.303, 16.998], [9.91, 2.858, 11.469], [0.845, 1.682, 19.699], [4.971, 10.143, 20.117], [6.482, 1.093, 19.619], [0.868, 3.587, 14.898], [2.82, 1.248, 19.412], [5.544, 7.669, 17.99], [3.722, 4.341, 16.045], [1.584, 3.9, 13.046], [6.368, 6.88, 16.346], [2.112, 5.733, 13.635], [0.512, 4.018, 20.022], [6.478, 2.017, 21.493], [1.451, 5.951, 18.845]]}, "structure_after_r2SCAN": {"cell_angstrom": [10.5, 10.5, 31.0], "elements": "O O O Si O O Si O O Si Si Si O O Si Si O Si O Si O Si Si Si O O Si O Si O O O Si Si O O Si O O Si O O Si O O O O O O O O O O Si O Si Si O O Si O O O O O O O O Si O O O O O O O Hf Hf Hf Hf Hf Hf O Hf O Hf O O O O Hf O Hf O O O Hf O O Hf O O O O O O Hf Hf O O O O Hf Hf O O O O O O O O O O Hf O O O O O Hf Hf Hf Hf O Hf O Hf O O O O O Hf O O O O O O Po Po O O O Po O Po O O Po Po O Po O Po O O O Po O Po Po O Po O O O O O", "tags": "100100001000001110111101111100100010100001000010111100110001100001110101211222212111111212221122221122111111212121212111212221212211222212121221111111111111111111111111111111111111", "positions_angstrom": [[9.823, 2.236, 16.733], [1.394, 6.51, 7.379], [8.62, 4.161, 5.122], [0.687, 6.707, 10.876], [8.257, 10.079, 8.661], [5.277, 7.773, 5.594], [3.845, 8.242, 6.161], [9.301, 0.424, 6.56], [4.704, 8.221, 10.149], [4.896, 7.31, 8.872], [1.675, 0.043, 8.747], [8.517, 4.153, 8.25], [9.757, 8.275, 7.293], [2.667, 0.768, 7.71], [7.316, 0.626, 9.576], [9.272, 4.311, 11.18], [8.447, 4.762, 12.497], [6.628, 7.547, 6.447], [4.428, 5.861, 9.396], [2.754, 0.275, 11.793], [4.275, 2.138, 10.006], [7.529, 8.672, 13.15], [4.367, 3.67, 6.164], [5.369, 9.358, 11.032], [8.936, 9.439, 12.889], [0.171, 5.174, 11.145], [3.454, 2.954, 16.356], [0.243, 7.579, 12.138], [2.022, 5.938, 5.997], [6.277, 7.185, 8.014], [8.22, 5.18, 15.237], [3.202, 4.806, 6.03], [3.911, 0.792, 6.7], [8.727, 9.536, 7.211], [6.722, 2.135, 9.216], [3.847, 7.892, 7.765], [7.02, 9.733, 15.917], [3.892, 2.138, 5.742], [4.679, 3.568, 7.754], [0.535, 7.675, 8.1], [0.061, 2.708, 6.29], [7.853, 7.116, 13.526], [7.195, 4.681, 5.792], [7.486, 8.92, 6.38], [1.434, 8.998, 8.343], [0.747, 5.16, 5.28], [6.731, 9.392, 14.357], [3.81, 9.864, 5.919], [-0.052, 7.182, 9.519], [5.985, 10.316, 9.924], [1.818, 10.09, 12.966], [7.998, 0.844, 11.041], [7.202, 4.192, 7.33], [10.064, 4.243, 5.941], [6.535, 8.696, 11.903], [3.546, 5.808, 10.761], [5.148, 2.332, 8.682], [7.341, 6.294, 5.731], [0.371, 0.977, 8.546], [7.668, 5.494, 13.736], [2.061, 0.06, 10.324], [2.702, 7.331, 5.407], [9.688, 4.899, 7.393], [8.979, 2.593, 8.366], [5.714, 4.137, 5.314], [2.264, 6.809, 10.598], [2.954, 4.329, 10.941], [8.444, 4.638, 9.802], [9.943, 1.676, 7.415], [4.484, 6.282, 12.009], [5.21, 1.019, 7.696], [2.588, 1.715, 15.638], [9.893, 1.041, 25.615], [3.87, 3.733, 13.39], [9.879, 1.99, 21.894], [1.144, 3.434, 23.6], [2.896, 4.852, 24.081], [1.144, 2.189, 25.187], [8.149, 7.434, 25.19], [9.977, 5.886, 19.813], [6.396, 4.853, 24.08], [8.255, 3.119, 21.53], [8.256, 9.638, 19.613], [8.07, 8.783, 21.457], [3.689, 6.442, 17.919], [8.463, 6.558, 16.756], [6.121, 7.676, 21.016], [8.155, 8.683, 23.608], [6.436, 4.58, 21.948], [1.145, 5.962, 23.8], [9.896, 10.098, 24.093], [1.147, 8.684, 23.607], [0.846, 3.148, 21.552], [7.522, 0.781, 16.063], [9.899, 8.73, 25.57], [2.895, 8.732, 25.563], [8.145, 2.187, 25.185], [2.893, 3.484, 25.556], [8.411, 1.97, 19.763], [6.762, 5.906, 20.363], [9.894, 3.483, 25.561], [4.644, 0.714, 23.797], [0.921, 9.446, 19.669], [9.929, 9.446, 21.947], [2.844, 9.905, 21.984], [0.986, 6.746, 20.942], [4.698, 9.106, 21.427], [2.852, 6.008, 20.094], [4.647, 5.966, 23.792], [8.551, 6.918, 20.902], [6.392, 3.483, 25.551], [7.048, 6.516, 18.432], [2.893, 10.1, 24.09], [9.464, 3.105, 18.486], [2.9, 6.289, 25.609], [9.71, 7.537, 18.389], [8.147, 0.71, 23.801], [9.873, 4.607, 21.995], [4.774, 5.173, 20.096], [2.863, 4.703, 21.779], [2.894, 1.044, 25.612], [6.493, 9.972, 22.013], [1.143, 0.712, 23.802], [4.642, 3.44, 23.597], [6.394, 10.101, 24.089], [9.433, 5.115, 17.799], [6.396, 6.29, 25.608], [1.825, 8.412, 17.304], [8.151, 3.434, 23.599], [8.147, 5.963, 23.797], [0.43, 1.783, 15.244], [4.625, 3.513, 21.288], [4.643, 2.19, 25.181], [4.648, 7.436, 25.187], [9.896, 6.288, 25.613], [9.896, 4.849, 24.085], [3.329, 7.77, 20.667], [1.147, 7.435, 25.192], [3.039, 9.112, 17.099], [6.398, 8.732, 25.561], [5.612, 9.653, 16.724], [4.646, 8.688, 23.605], [6.392, 1.043, 25.61], [1.274, 8.684, 21.458], [8.17, 8.749, 16.545], [8.255, 4.505, 19.972], [2.735, 2.996, 17.84], [-0.189, 7.0, 15.672], [7.353, 3.1, 17.68], [4.995, 2.356, 16.325], [9.874, 9.547, 18.389], [5.163, 2.941, 11.771], [2.852, 1.82, 12.206], [2.715, 2.302, 20.935], [6.186, 4.831, 13.729], [6.934, 2.728, 15.82], [4.733, 2.535, 19.44], [0.37, 8.254, 14.088], [9.61, 1.423, 13.747], [2.424, 7.984, 14.67], [2.979, 9.989, 15.092], [4.18, 5.716, 13.965], [0.995, 10.223, 15.451], [9.79, 0.744, 11.896], [4.211, 10.048, 11.918], [1.914, 6.306, 16.765], [9.837, 2.805, 11.335], [0.588, 1.624, 19.119], [4.853, 10.275, 19.843], [6.33, 1.249, 19.413], [0.954, 3.496, 14.588], [2.579, 1.374, 19.108], [5.387, 7.718, 17.724], [3.4, 4.492, 15.868], [1.776, 3.795, 12.654], [6.103, 6.898, 16.088], [2.126, 5.682, 13.43], [0.344, 4.0, 19.791], [6.345, 2.126, 21.307], [1.376, 5.894, 18.632]]}, "run_times": ["melt and quench of 2 cells with the learned potential PET-MAD, 64 runs (180 atoms): 2,282 to 5,614 s each on 4 vCPUs (AMD EPYC, Intel Xeon).", "r²SCAN relaxation, 125 runs (180 atoms): 620 to 2,383 s each on 16 vCPUs (AMD EPYC, Intel Xeon).", "HSE06 single point, 4 runs (180 atoms): 995 to 1,113 s each on 16 vCPUs (AMD EPYC)."]}